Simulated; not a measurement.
{"formula": "CdSnSbP", "space_group": "Cc", "property": "band gap", "method": {"name": "HSE06, without phonons or spin–orbit coupling, but for the values that name the coupling", "program": "dft"}, "notes": ["The change that spin–orbit coupling makes to the gap is from HSE06 made self-consistent with it.", "In our tests on 16 gaps under 4 eV, HSE06 with the coupling was 0.2 eV narrower than measured on average, and it can be 1 eV narrower in an ionic crystal.", "The remaining notes are on the crystal's structure and ground state.", "The ground state's two gaps alone don't show whether spin–orbit coupling has inverted the bands."], "values": {"band_gap_eV": 0.59, "gap_type": "direct", "valence_top_at": "Γ", "conduction_bottom_at": "Γ", "least_direct_gap_eV": 0.59, "band_gap_with_spin_orbit_eV": 0.51, "least_direct_gap_with_spin_orbit_eV": 0.51}, "structure": {"cell": {"a": 8.802, "b": 8.812, "c": 7.43, "beta": 125.24}, "sites": [["Cd", "4a", 0, 0.1485, 0], ["Sn", "4a", 0.0354, 0.3878, 0.5012], ["Sb", "4a", 0.1457, 0.121, 0.7503], ["P", "4a", 0.1446, 0.3805, 0.251]], "relaxed_in": "r²SCAN+rVV10", "starting_structure": "a calculated one from the Open Quantum Materials Database"}, "ground_state": {"method": "r²SCAN+rVV10", "program": "dft", "energy_above_hull_meV_per_atom": 20, "band_gap_eV": 0.29, "band_gap_with_spin_orbit_eV": 0.22, "magnetic_order": "none"}, "notes_on_the_results": {"on_the_method": {"known_error": "In our tests on 27 semiconductors to which it gave under 1 eV, HSE06 missed the measured gap by 0.2 eV on average."}}, "run_times": {"this_property": ["HSE06 single point with band energies, 6 runs (8 atoms): from 44 s (32 k-points, bands at 2 k-points) to 4.8 min (75 k-points, bands at 5 k-points) on 16 vCPUs, summing to 12 min.", "HSE06+SOC single point (8 atoms, 45 k-points): 4.9 min on 16 vCPUs (AMD EPYC).", "HSE06+SOC single point with band energies (8 atoms, 45 k-points, bands at 5 k-points): 6.1 min on 16 vCPUs (AMD EPYC).", "Together these used 6.1 vCPU-hours."]}}